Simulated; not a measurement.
{"formula": "MnSn(PO4)2", "space_group": "P2_1/m", "property": "phonon spectrum", "method": {"name": "harmonic phonons by finite displacements in r²SCAN+U", "program": "The DFT code for the forces and phonopy 4.13 for the interpolation, with our own scripts for the force constants and sums", "known_error": "In our tests of r²SCAN on magnetic insulators, mostly with a U, the highest optical frequency at Γ, without any longitudinal shift, was typically 1% from the measured one and at worst 35% (17 crystals), and the entropy, which lacks the spins' part, up to 22% too low (4)."}, "notes": ["The force constants are from frozen waves at 8 distinct wavevectors, on a superlattice that is at least 9 Å across.", "Its magnetic state has less symmetry than its space group, as has any distortion that comes with it, which can split modes, and where it makes two kinds of one named point, the softer is listed.", "The LO–TO splitting is from Born charges and ε∞ found by perturbation theory with PBEsol+U, on the crystal as relaxed in PBEsol+U, with a U of 3.9 eV on Mn, so the longitudinal modes and the highest frequency are less sure than the rest.", "The optical frequencies at Γ are without the shift of the longitudinal modes.", "On a superlattice under 10 Å across the displacements may be off by 5% or more, since it has few of the long waves on which they rest.", "The sums over the modes are given whether or not the crystal survives to each temperature, and leave out anharmonicity, thermal expansion and the spins' part.", "An instability between the calculated wavevectors could be missed, as could a weak one to a uniform strain.", "The Debye temperature is that of a Debye spectrum with the same mean frequency, and can lie far from the usual one, which rests on the sound waves.", "The dispersion's lines are in the reciprocal axes of the conventional cell, and run from Γ up to the wave that doubles the primitive cell. A point with * is interpolated, which is least sure for the lowest branches, and can make a real mode imaginary. At ζ = 0 the longitudinal modes have their shift for that direction. On a superlattice under 10 Å across, a low mode with * can be off by half or more, as one was in our test of HfVGe. The moments make some equivalent directions unlike. Each line is only one of those, and its indices don't say which.", "Wavevectors q are in the reciprocal axes of the conventional cell.", "The values leave out spin–orbit coupling.", "The remaining notes are on the crystal's structure and ground state.", "In our tests on oxides of divalent Mn or Ni, the gap in r²SCAN with a U was mostly too narrow, by up to 1.8 eV.", "r²SCAN+U can choose the wrong magnetic order, or give one to a crystal that really has none."], "values": {"has_imaginary_modes": false, "highest_frequency_cm-1": 1283, "optical_frequencies_at_gamma_cm-1": [62, 81, 120, 121, 133, 139, 142, 145, 159, 162, 164, 176, 183, 192, 195, 197, 212, 213, 222, 226, 237, 275, 280, 285, 300, 301, 309, 312, 316, 324, 334, 347, 351, 362, 372, 448, 452, 490, 504, 507, 509, 520, 535, 552, 560, 564, 566, 578, 584, 642, 645, 669, 679, 882, 889, 923, 932, 933, 934, 939, 950, 998, 1045, 1053, 1072, 1164, 1171, 1185, 1253], "highest_longitudinal_frequency_at_gamma_cm-1": 1281, "frequencies_at_zone_boundary_cm-1": {"q = (0, 0, 1/2)": [35, 42, 44, 61, 91, 107, 112, 128, 141, 145, 150, 163, 166, 172, 176, 177, 185, 196, 199, 208, 215, 220, 222, 237, 256, 275, 295, 301, 308, 308, 312, 316, 330, 338, 364, 371, 377, 381, 446, 453, 492, 500, 509, 510, 528, 535, 552, 560, 565, 568, 577, 585, 643, 645, 675, 683, 885, 885, 927, 930, 933, 936, 948, 948, 998, 1050, 1055, 1128, 1165, 1184, 1190, 1283], "q = (1/2, 0, 1/2)": [62, 74, 78, 95, 104, 120, 127, 134, 145, 151, 154, 157, 158, 162, 174, 176, 199, 200, 211, 216, 217, 221, 231, 237, 266, 267, 290, 294, 297, 298, 313, 316, 321, 329, 345, 351, 364, 384, 447, 458, 498, 502, 508, 510, 524, 536, 549, 557, 558, 569, 578, 587, 649, 652, 676, 698, 890, 894, 918, 922, 930, 938, 941, 952, 1006, 1028, 1098, 1134, 1180, 1181, 1192, 1225], "q = (0, 1/2, 0)": [67, 67, 79, 79, 110, 110, 120, 120, 147, 147, 173, 173, 186, 187, 192, 192, 196, 196, 217, 217, 222, 222, 226, 226, 266, 266, 281, 281, 305, 305, 314, 314, 333, 333, 345, 345, 374, 374, 448, 448, 500, 500, 502, 502, 534, 534, 561, 561, 565, 565, 582, 582, 648, 648, 672, 672, 908, 908, 929, 929, 943, 943, 972, 972, 1033, 1033, 1061, 1061, 1165, 1165, 1207, 1207], "q = (1/2, 0, 0)": [70, 77, 91, 97, 112, 115, 132, 139, 146, 148, 150, 152, 155, 161, 174, 176, 192, 201, 205, 205, 220, 222, 230, 240, 253, 277, 285, 287, 290, 300, 312, 316, 326, 327, 360, 365, 365, 383, 446, 459, 493, 499, 510, 511, 525, 535, 551, 557, 557, 569, 573, 590, 648, 654, 681, 694, 892, 892, 919, 922, 933, 934, 943, 946, 1004, 1029, 1113, 1119, 1176, 1188, 1207, 1211], "q = (0, 1/2, 1/2)": [72, 72, 96, 96, 105, 105, 117, 117, 159, 159, 171, 171, 186, 186, 189, 189, 194, 194, 205, 205, 219, 219, 222, 222, 262, 262, 288, 288, 305, 305, 309, 309, 336, 336, 356, 357, 374, 374, 448, 448, 497, 497, 503, 503, 540, 540, 558, 558, 563, 564, 581, 581, 647, 647, 672, 672, 915, 915, 925, 925, 943, 943, 956, 956, 1042, 1042, 1062, 1062, 1168, 1168, 1208, 1208], "q = (1/2, 1/2, 0)": [89, 89, 111, 111, 124, 124, 140, 140, 157, 157, 166, 166, 167, 168, 170, 170, 198, 198, 206, 206, 215, 215, 237, 237, 264, 264, 266, 266, 307, 307, 310, 310, 324, 324, 358, 358, 386, 386, 451, 451, 496, 496, 506, 506, 534, 534, 551, 551, 567, 567, 583, 583, 647, 647, 681, 681, 913, 913, 918, 918, 938, 938, 948, 948, 1020, 1020, 1110, 1110, 1184, 1184, 1197, 1197], "q = (1/2, 1/2, 1/2)": [95, 95, 102, 102, 120, 120, 129, 129, 155, 155, 163, 163, 174, 174, 189, 189, 198, 198, 204, 204, 213, 213, 239, 239, 265, 265, 278, 278, 300, 300, 314, 314, 328, 328, 341, 341, 385, 385, 452, 452, 496, 496, 506, 506, 534, 534, 552, 552, 568, 568, 583, 583, 646, 646, 682, 682, 911, 911, 922, 922, 937, 937, 948, 948, 1019, 1019, 1111, 1111, 1178, 1178, 1202, 1202]}, "dispersion_cm-1": {"(ζ, 0, 0)": {"ζ = 0": [0, 0, 0, 62, 81, 120, 121, 133, 139, 144, 145, 159, 164, 165, 176, 183, 192, 195, 200, 212, 213, 222, 237, 249, 275, 280, 290, 300, 301, 309, 312, 316, 325, 334, 347, 362, 372, 372, 448, 452, 490, 504, 509, 511, 522, 535, 552, 560, 565, 566, 578, 584, 645, 655, 679, 689, 882, 889, 923, 933, 934, 936, 945, 950, 998, 1053, 1068, 1099, 1164, 1185, 1202, 1253], "ζ = 1/4*": [39, 44, 68, 90, 109, 117, 119, 131, 144, 144, 152, 156, 160, 166, 177, 180, 193, 198, 206, 208, 217, 219, 232, 243, 261, 277, 289, 292, 294, 303, 313, 316, 327, 334, 355, 364, 368, 378, 447, 456, 495, 502, 508, 509, 524, 535, 551, 556, 559, 568, 577, 585, 645, 658, 677, 694, 886, 891, 921, 928, 933, 935, 944, 948, 1000, 1040, 1091, 1111, 1172, 1184, 1204, 1233], "ζ = 1/2": [70, 77, 91, 97, 112, 115, 132, 139, 146, 148, 150, 152, 155, 161, 174, 176, 192, 201, 205, 205, 220, 222, 230, 240, 253, 277, 285, 287, 290, 300, 312, 316, 326, 327, 360, 365, 365, 383, 446, 459, 493, 499, 510, 511, 525, 535, 551, 557, 557, 569, 573, 590, 648, 654, 681, 694, 892, 892, 919, 922, 933, 934, 943, 946, 1004, 1029, 1113, 1119, 1176, 1188, 1207, 1211]}, "(0, ζ, 0)": {"ζ = 0": [0, 0, 0, 62, 81, 120, 121, 133, 139, 142, 145, 159, 162, 175, 183, 192, 195, 197, 212, 213, 222, 222, 226, 238, 275, 280, 285, 300, 301, 309, 312, 324, 327, 334, 347, 351, 362, 376, 448, 458, 490, 504, 507, 512, 520, 552, 555, 560, 564, 566, 578, 584, 642, 645, 669, 679, 889, 920, 932, 933, 934, 939, 950, 998, 1000, 1045, 1053, 1072, 1164, 1171, 1185, 1253], "ζ = 1/4*": [36, 43, 59, 81, 108, 114, 123, 127, 136, 138, 159, 168, 168, 177, 188, 196, 200, 205, 212, 214, 218, 221, 222, 235, 272, 275, 281, 287, 301, 308, 315, 325, 327, 336, 344, 348, 369, 375, 448, 453, 492, 503, 505, 513, 518, 548, 558, 560, 565, 566, 580, 584, 645, 647, 669, 676, 896, 916, 927, 933, 937, 948, 953, 985, 1017, 1043, 1055, 1068, 1164, 1169, 1190, 1236], "ζ = 1/2": [67, 67, 79, 79, 110, 110, 120, 120, 147, 147, 173, 173, 186, 187, 192, 192, 196, 196, 217, 217, 222, 222, 226, 226, 266, 266, 281, 281, 305, 305, 314, 314, 333, 333, 345, 345, 374, 374, 448, 448, 500, 500, 502, 502, 534, 534, 561, 561, 565, 565, 582, 582, 648, 648, 672, 672, 908, 908, 929, 929, 943, 943, 972, 972, 1033, 1033, 1061, 1061, 1165, 1165, 1207, 1207]}, "(0, 0, ζ)": {"ζ = 0": [0, 0, 0, 62, 81, 120, 121, 133, 139, 142, 145, 159, 162, 164, 176, 183, 192, 195, 198, 212, 213, 222, 226, 237, 275, 284, 286, 300, 301, 309, 312, 316, 334, 347, 351, 362, 372, 385, 448, 452, 490, 504, 507, 509, 528, 535, 552, 560, 565, 566, 580, 584, 643, 645, 678, 679, 882, 889, 923, 933, 934, 935, 946, 950, 998, 1053, 1053, 1126, 1164, 1185, 1189, 1281], "ζ = 1/4*": [22, 26, 36, 69, 74, 114, 126, 126, 139, 146, 147, 160, 164, 166, 172, 187, 188, 194, 197, 214, 216, 220, 222, 237, 266, 277, 289, 301, 308, 312, 314, 316, 323, 343, 363, 366, 371, 384, 447, 453, 491, 501, 509, 509, 528, 535, 552, 560, 564, 567, 578, 584, 643, 645, 676, 681, 883, 888, 925, 932, 934, 936, 946, 949, 998, 1051, 1055, 1127, 1165, 1185, 1189, 1282], "ζ = 1/2": [35, 42, 44, 61, 91, 107, 112, 128, 141, 145, 150, 163, 166, 172, 176, 177, 185, 196, 199, 208, 215, 220, 222, 237, 256, 275, 295, 301, 308, 308, 312, 316, 330, 338, 364, 371, 377, 381, 446, 453, 492, 500, 509, 510, 528, 535, 552, 560, 565, 568, 577, 585, 643, 645, 675, 683, 885, 885, 927, 930, 933, 936, 948, 948, 998, 1050, 1055, 1128, 1165, 1184, 1190, 1283]}}, "density_of_states": {"bin_width_cm-1": 100, "percent_of_modes": [5, 20, 15, 13, 5, 14, 6, 0, 1, 10, 4, 5, 2]}, "mean_frequency_cm-1": 483, "mean_frequency_by_element_cm-1": {"Mn": 192, "Sn": 203, "P": 638, "O": 515}, "debye_temperature_of_the_mean_frequency_K": 926, "widest_gap_cm-1": 183, "branch_groups": [{"branches": 38, "range_cm-1": [0, 388], "kinetic_energy_percent": {"O": 59, "Mn": 15, "Sn": 15, "P": 11}}, {"branches": 2, "range_cm-1": [446, 459], "kinetic_energy_percent": {"O": 90}}, {"branches": 12, "range_cm-1": [490, 590], "kinetic_energy_percent": {"O": 79, "P": 18}}, {"branches": 2, "range_cm-1": [642, 659], "kinetic_energy_percent": {"O": 79, "P": 18}}, {"branches": 2, "range_cm-1": [669, 699], "kinetic_energy_percent": {"O": 77, "P": 21}}, {"branches": 12, "range_cm-1": [882, 1138], "kinetic_energy_percent": {"O": 73, "P": 27}}, {"branches": 4, "range_cm-1": [1164, 1283], "kinetic_energy_percent": {"O": 60, "P": 39}}], "zero_point_energy_meV_per_atom": 89.8, "vibrational_free_energy_meV_per_atom": {"50 K": 90, "100 K": 88, "200 K": 81, "298 K": 67, "600 K": -7, "1000 K": -157}, "vibrational_entropy_J_per_K_mol_atoms": {"50 K": 1.0, "100 K": 4.0, "200 K": 10.7, "298 K": 16.5, "600 K": 30.0, "1000 K": 41.6}, "isochoric_heat_capacity_J_per_K_mol_atoms": {"50 K": 2.3, "100 K": 6.7, "200 K": 12.7, "298 K": 16.4, "600 K": 21.6, "1000 K": 23.6}, "isochoric_specific_heat_at_298_K_J_per_g_K": 0.542, "mean_on_site_force_constant_N_per_m": {"Mn": 153, "Sn": 416, "P": 999, "O": 347}, "rms_displacement_along_one_axis_at_298_K_Å": {"Mn": 0.089, "Sn": 0.072, "P": 0.075, "O": 0.095}, "rms_displacement_along_one_axis_at_0_K_Å": {"Mn": 0.045, "Sn": 0.032, "P": 0.041, "O": 0.058}, "rms_displacement_by_axis_at_298_K_Å": {"Mn": {"a": 0.09, "b": 0.087, "c": 0.091}, "Sn": {"a": 0.074, "b": 0.067, "c": 0.076}, "P": {"a": 0.08, "b": 0.074, "c": 0.071}, "O": {"a": 0.094, "b": 0.097, "c": 0.093}}}, "structure": {"cell": {"a": 4.952, "b": 5.975, "c": 10.026, "beta": 90.64}, "sites": [["Mn", "2e", 0.0724, 0.25, 0.2234], ["Sn", "2e", 0.435, 0.25, 0.7189], ["P", "2e", 0.6069, 0.25, 0.4129], ["P", "2e", 0.8677, 0.25, 0.9042], ["O", "2e", 0.1675, 0.25, 0.8667], ["O", "2e", 0.307, 0.25, 0.395], ["O", "2e", 0.6865, 0.25, 0.5621], ["O", "2e", 0.8407, 0.25, 0.0521], ["O", "4f", 0.2864, 0.5523, 0.1676], ["O", "4f", 0.253, 0.5459, 0.6569]], "relaxed_in": "r²SCAN+U (U = 1.7 eV on Mn)", "starting_structure": "a calculated one from the Materials Project"}, "ground_state": {"method": "r²SCAN+U", "program": "dft", "energy_above_hull_meV_per_atom": 32, "magnetic_order": "antiferromagnetic"}, "notes_on_the_results": {"notes": ["The zone's boundary is listed only where a wave doubles the cell. The softest mode there has 34% of its kinetic energy on O, 33% on Sn, 17% on P and 16% on Mn, and moves the atoms mostly along a.", "The forces are those of its calculated antiferromagnetic order at 0 K."]}, "run_times": {"this_property": ["r²SCAN+U single point, 334 runs (spin-polarised): from 41 s (48 atoms, 48 k-points) to 7.0 min (96 atoms, 24 k-points) on 16 vCPUs, summing to 11 h.", "PBEsol+U single point, 2 runs (48 atoms, spin-polarised): 10 s (18 k-points) and 39 s (75 k-points) on 16 vCPUs (AMD EPYC).", "PBEsol+U relaxation (48 atoms, 18 k-points, spin-polarised, 9 steps): 28 s on 16 vCPUs (AMD EPYC).", "PBEsol+U single point with band energies, 2 runs (48 atoms, 75 k-points, spin-polarised): 55 s (bands at 37 k-points) and 78 s (bands at 88 k-points) on 16 vCPUs.", "PBEsol+U DFPT permittivity and Born charges with their ground state (48 atoms, 30 k-points, further k-points of its own for the field's response, spin-polarised): 4.0 min on 16 vCPUs (AMD EPYC).", "phonopy, phonon spectrum and thermal properties from given force constants (24 atoms): 15 s on 4 vCPUs (AMD EPYC).", "phonopy, phonon density of states from given force constants (24 atoms): 7 s on 4 vCPUs (AMD EPYC).", "phonopy, phonon dispersion from given force constants (24 atoms): 2 s on 4 vCPUs (AMD EPYC).", "Together these used 173 vCPU-hours."]}}